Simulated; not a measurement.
{"formula": "ScTi2In", "space_group": "Ama2", "property": "a calculation that gave no result", "of": {"calculation": "magnetocrystalline anisotropy", "settings": {"functional": "r2SCAN", "self-consistent": false}}, "method": {"name": "magnetocrystalline anisotropy, for the crystal as relaxed in r²SCAN", "program": "dft"}, "notes": ["The remaining notes are on the crystal's structure and ground state.", "r²SCAN can give a metal moments that are too large, or that the real one lacks, and can choose the wrong order."], "structure": {"cell": {"a": 4.913, "b": 10.195, "c": 6.425}, "sites": [["Sc", "4b", 0.25, 0.1028, 0], ["Ti", "4b", 0.25, 0.1014, 0.5051], ["Ti", "4b", 0.25, 0.3605, 0.7652], ["In", "4b", 0.25, 0.3416, 0.2515]], "relaxed_in": "r²SCAN", "starting_structure": "a calculated one from the Open Quantum Materials Database"}, "ground_state": {"method": "r²SCAN", "program": "dft", "energy_above_hull_meV_per_atom": 33, "magnetic_order": "ferromagnetic"}, "notes_on_the_results": {"notes": ["The anisotropy is not settled, since the spins' response to spin–orbit coupling could not be solved."]}, "run_times": {"this_calculation": ["r²SCAN single point with force-theorem magnetic anisotropy, stopped by an error (8 atoms, 288 k-points, spin-polarised): 2.5 min on 16 vCPUs (Intel Xeon)."]}}